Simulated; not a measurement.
{"reaction": "TaF5(AsH3) → TaF5 + AsH3", "what": "Loss of AsH3 from (arsine)pentafluorotantalum as a neutral molecule, in the gas", "ligands": {"AsH3": "arsine"}, "about": "Each species is calculated as one uncharged molecule in vacuum, in its lowest form found, whatever its form in a real solid, liquid or vapour. Molecules are chosen to fill series, and some have never been made.", "series": ["Loss of L from TaF5L as a neutral molecule, in the gas"], "method": {"program": "The DFT code, in Gaussian basis sets, with all electrons and scalar relativity (X2C).", "structures": "Shapes, conformers and spins were searched with the learned potential OrbMol-v2. The lowest few of each spin were then relaxed in PBE0-D3(BJ), which also gave the harmonic vibrations. That used x2c-TZVPPall on C and H, and the energies' basis on other atoms.", "energies": "Single points on those structures, each with a search for lower electronic states, in x2c-TZVPPall (quadruple zeta from K on) with added diffuse functions, and with no counterpoise correction. Open shells are unrestricted, and so is a singlet where that lowers it. Each species has the spin that is lowest in ωB97M-V, which is the main method. ωB97M(2) is a double hybrid.", "CCSD(T)": "On restricted Hartree–Fock orbitals, in x2c-TZVPPall, plus MP2's change on going to x2c-QZVPPall with added diffuse functions. Hf to Hg instead have cc-pwCVTZ-PP and cc-pwCVQZ-PP, with core potentials. The valence is correlated, with any shells just under it, and the rest is frozen. It isn't extrapolated to a complete basis.", "thermal_terms": "An ideal gas at 1 bar, of rigid rotors with PBE0-D3(BJ)'s unscaled harmonic vibrations. The entropy of modes under about 100 cm⁻¹ is damped by Grimme's formula. Only one conformer counts, so entropies and free energies of floppy molecules are rough. All the methods share these terms, and the spin–orbit shift.", "charges_and_bond_orders": "Intrinsic charges and spin populations come from the DFT code's own form of intrinsic atomic orbitals, and bond orders are Wiberg–Mayer indices in similar orbitals.", "spin_orbit_coupling": "Its shift is that of self-consistent two-component PBE0, in a triple-zeta basis with spin–orbit core potentials on heavy atoms. A light degenerate radical has its first-order lowering instead, and a free F, Cl or Br atom has its hydride's shift plus that lowering (an atom's from the DFT code's built-in PBE atom)."}, "check_against_measurements": "This reaction counts as unchecked, as the check had too few cases like it. On 25 measured binding enthalpies of neutral ligands (mostly CO on transition metals, and amines and ethers on group 13), ωB97M-V is off by a mean of 13 kJ/mol (12%), and misses the marks that were set beforehand.", "check_of_the_search": "Of 139 random reactions that were searched again, with 2.5 times the effort and other random starts, 0 of 263 species and 2 of 32 saddles came out over 4 kJ/mol lower. The largest fall in a barrier was 41 kJ/mol (13%). The reaction enthalpies moved by a mean of 0.1 kJ/mol (0.04%). That leaves out 1 whose repeat hadn't ended.", "products_less_reactants": {"enthalpy_at_298_K_kJ_per_mol": {"ωB97M-V": 41.9, "PBE0-D3(BJ)": 41.3, "r²SCAN-D4": 38.7, "ωB97M(2)": 48.0, "CCSD(T)": 43.8}, "agreement": "The 5 values agree on its sign. They span 9 kJ/mol, or 22% of ωB97M-V's.", "its_parts_kJ_per_mol": {"ωB97M-V electronic energy": 48.8, "spin–orbit shift": -0.3, "PBE0-D3(BJ) zero-point energy": -6.1, "heating to 298 K": -0.5}, "PBE0-D3(BJ)_entropy_at_298_K_J_per_mol_K": 137, "ωB97M-V_Gibbs_energy_at_1_bar_kJ_per_mol": {"298 K": 1, "500 K": -28, "700 K": -57}, "D3(BJ)_dispersion's_part_of_PBE0's_value_kJ_per_mol": 9.3}, "the_broken_bond_in_PBE0-D3(BJ)": {"ligand": "AsH3", "distances_Å": {"Ta–As": 2.898}, "bond_order": 0.36, "relaxed_force_constant_N_per_m": 51, "ligand's_intrinsic_charge_e": 0.21, "ligand's_Bader_charge_e": 0.16, "electronic_energy_to_part_the_unrelaxed_fragments_kJ_per_mol": 82, "their_relaxation_afterwards_kJ_per_mol": {"the rest": -27, "the ligand": -7}}, "ceilings_on_the_rate": {"method": "A rough ceiling, as no path was searched: the equilibrium constant, times the rate at which the two products would rejoin if every collision of hard spheres 5 Å across did so, and at most kT/h. A barrier to rejoining, a change of spin or the need to line up makes the real rate lower, perhaps by powers of ten. It's the forward rate alone, in the high-pressure limit, so a small molecule at a reactor's pressure can be far slower, and a surface far faster. The rates aren't checked against measurements, and an error of 10 kJ/mol changes one 8-fold at 300 °C. The methods share their entropies, whose error can be tenfold too, and isn't in the spread.", "200 °C": {"log10_of_the_rate_per_s": {"ωB97M-V": 12.4, "PBE0-D3(BJ)": 12.4, "r²SCAN-D4": 12.7, "ωB97M(2)": 11.7, "CCSD(T)": 12.2}, "spread_across_methods_in_powers_of_ten": 1.0, "in_ωB97M-V": {"set_by": "the products' parting", "ΔH_kJ_per_mol": 39, "log10_of_the_prefactor_of_exp(−ΔH/RT)_per_s": 16.7}}, "300 °C": {"log10_of_the_rate_per_s": {"ωB97M-V": 13.1, "PBE0-D3(BJ)": 13.1, "r²SCAN-D4": 13.1, "ωB97M(2)": 12.6, "CCSD(T)": 13.0}, "spread_across_methods_in_powers_of_ten": 0.5, "at the cap that kT/h sets": ["ωB97M-V", "PBE0-D3(BJ)", "r²SCAN-D4"]}, "400 °C": "In every method it's at the cap that kT/h sets, 10^13.1 per s, so the energies don't limit it."}, "species": [{"species": "TaF5(AsH3)", "name": "(arsine)pentafluorotantalum", "formula": "H3AsF5Ta", "spin": "singlet", "starts_relaxed": {"by the learned potential": 32, "by DFT, until clearly higher": 1}, "in_PBE0-D3(BJ)": {"bonds_to_the_centre": [{"ligand": "F", "count": 4, "distances_Å": {"Ta–F": 1.876}, "bond_order": 0.79, "relaxed_force_constant_N_per_m": 423, "ligand's_intrinsic_charge_e": -0.48}, {"ligand": "F", "count": 1, "distances_Å": {"Ta–F": 1.841}, "bond_order": 0.86, "relaxed_force_constant_N_per_m": 495, "ligand's_intrinsic_charge_e": -0.43}, {"ligand": "AsH3", "count": 1, "distances_Å": {"Ta–As": 2.898}, "bond_order": 0.36, "relaxed_force_constant_N_per_m": 51, "ligand's_intrinsic_charge_e": 0.21}], "angles_degrees": {"As–Ta–F": [79, 80, 179], "F–Ta–F": [88, 100, 160]}, "centre's_charge_e": {"intrinsic": 2.15, "Bader": 3.21}, "dipole_moment_D": 3.8, "highest_filled_level_eV": -9.37, "orbital_gap_eV": 7.55, "zero_point_energy_kJ_per_mol": 92.9, "entropy_at_298_K_J_per_mol_K": 436, "strongest_harmonic_infrared_bands_[cm⁻¹,km/mol]": [[218, 123], [648, 458], [693, 145], [714, 96], [900, 52]], "atoms_Å": "Ta 0.000 0.000 0.000; F 1.609 -0.730 -0.629; F -0.769 -1.705 -0.163; F -1.732 0.722 -0.019; F 0.341 0.028 1.809; F 0.648 1.692 -0.486; As -0.575 -0.063 -2.839; H 0.257 -0.919 -3.749; H -1.927 -0.538 -3.284; H -0.525 1.206 -3.640"}}, {"species": "TaF5", "name": "tantalum pentafluoride", "formula": "F5Ta", "spin": "singlet", "starts_relaxed": {"by the learned potential": 16, "by DFT, until clearly higher": 3}, "in_PBE0-D3(BJ)": {"bonds_to_the_centre": [{"ligand": "F", "count": 2, "distances_Å": {"Ta–F": 1.873}, "bond_order": 0.8, "relaxed_force_constant_N_per_m": 454, "ligand's_intrinsic_charge_e": -0.48}, {"ligand": "F", "count": 3, "distances_Å": {"Ta–F": 1.839}, "bond_order": 0.87, "relaxed_force_constant_N_per_m": 495, "ligand's_intrinsic_charge_e": -0.44}], "angles_degrees": {"F–Ta–F": [90, 120, 180]}, "centre's_charge_e": {"intrinsic": 2.27, "Bader": 3.25}, "dipole_moment_D": 0.01, "highest_filled_level_eV": -12.26, "orbital_gap_eV": 9.85, "zero_point_energy_kJ_per_mol": 29.5, "entropy_at_298_K_J_per_mol_K": 350, "strongest_harmonic_infrared_bands_[cm⁻¹,km/mol]": [[105, 9], [208, 47], [241, 27], [664, 292], [715, 344]], "atoms_Å": "Ta 0.000 0.000 0.000; F 1.099 0.159 1.508; F -1.099 -0.156 -1.509; F -0.525 1.751 0.200; F -0.945 -1.343 0.828; F 1.469 -0.407 -1.029"}}, {"species": "AsH3", "name": "arsine", "formula": "H3As", "smiles": "[AsH3]", "spin": "singlet"}], "run_times": ["search over shapes, conformers and spins, with the learned potential OrbMol-v2, 3 runs (4 to 10 atoms): 14 to 49 s each on 4 vCPUs (AMD EPYC).", "PBE0-D3(BJ) relaxations and vibrations, in the DFT code (10 atoms): 300 s on 8 vCPUs (AMD EPYC).", "single points in four functionals, with PBE0's charges and bond orders, in the DFT code (10 atoms): 109 s on 8 vCPUs (Intel Xeon).", "PBE0-D3(BJ) relaxations and vibrations, in the DFT code, 2 runs (4 to 6 atoms): 25 to 264 s each on 4 vCPUs (AMD EPYC).", "single points in four functionals, with PBE0's charges and bond orders, in the DFT code, 2 runs (4 to 6 atoms): 11 to 43 s each on 4 vCPUs (AMD EPYC).", "PBE0 single points without and with spin–orbit coupling, in the DFT code, 3 runs (4 to 10 atoms): 3 to 21 s each on 4 vCPUs (AMD EPYC).", "CCSD(T) in a triple-zeta basis, and MP2 in a quadruple-zeta one, in the DFT code, 2 runs (6 to 10 atoms): 29 to 290 s each on 16 vCPUs (AMD EPYC).", "CCSD(T) in a triple-zeta basis, and MP2 in a quadruple-zeta one, in the DFT code (4 atoms): 5 s on 4 vCPUs (AMD EPYC).", "PBE0-D3(BJ) single points of the two unrelaxed fragments, in the DFT code (6 atoms): 15 s on 4 vCPUs (AMD EPYC)."]}